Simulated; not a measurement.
{"formula": "SrRh4Sb12", "space_group": "Im-3", "property": "Bader charges", "method": {"name": "r²SCAN, with Bader's analysis of the density", "program": "our DFT code", "known_error": "In our tests on over 100 crystals, our DFT code's and VASP's mean charges of an element differed by 0.01 e in the median, and by about 0.3 e at most, in perchlorates, where our DFT code's match a calculation with all the electrons."}, "notes": ["A Bader charge is not an oxidation state: in a salt it's usually smaller, and in an alloy it also counts how the atoms share the space.", "Our own script averages the atoms' charges, and gives any maximum of the density on a bond between two like atoms of a non-metal or metalloid to those atoms.", "Electrons between the atoms, as in an electride, count as an atom's unless the density has a maximum there.", "The values leave out spin–orbit coupling."], "values": {"mean_charges_e": {"Sr": 1.4, "Rh": -0.61, "Sb": 0.09}, "mean_basin_volumes_Å3": {"Sr": 19.8, "Rh": 19.7, "Sb": 26.4}}, "structure": {"cell": {"a": 9.401}, "sites": [["Sr", "2a", 0, 0, 0], ["Rh", "8c", 0.25, 0.25, 0.25], ["Sb", "24g", 0, 0.1562, 0.3411]], "relaxed_in": "r²SCAN", "starting_structure": "a calculated one from the Alexandria database"}, "ground_state": {"method": "r²SCAN", "program": "our DFT code", "energy_above_hull_meV_per_atom": 38, "magnetic_order": "none"}, "run_times": {"this_property": ["Our DFT code, r²SCAN single point with Bader charges (17 atoms, 6×6×6 k-mesh): 25 s on 4 vCPUs (AMD EPYC)."]}}